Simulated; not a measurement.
{"formula": "NH4WCl6", "space_group": "C2/c", "property": "altermagnetism and spin splitting", "method": {"name": "r²SCAN+U+rVV10 (U = 3 eV on W)", "program": "dft", "known_error": "Its classing of a given order agreed with a second analysis for all 137 antiferromagnets in our tests, and r²SCAN overstated the largest splitting by 40% in the one metal that we set against photoemission (Yang et al., arXiv:2405.12575)."}, "notes": ["These values belong to the calculated collinear order, which may well not be the real one, and another order would have others.", "The remaining notes are on the crystal's structure and ground state.", "The magnetic orders were compared without spin–orbit coupling, which is strong on W, and can change which is lowest.", "r²SCAN+U+rVV10 can choose the wrong magnetic order, or give one to a crystal that really has none.", "A U can give moments to a compound with one d electron that really has none, as it does the metal SrVO₃, and VO₂, whose ions really pair."], "caution": "The crystal's structure or ground state is in some doubt; see the notes after the results.", "values": {"is_altermagnet": true, "largest_spin_moment_within_a_sphere_μB": 0.64, "wave_type": "d", "mean_splitting_in_the_top_1_eV_of_filled_states_eV": 0.047, "mean_splitting_in_the_bottom_1_eV_of_empty_states_eV": 0.035, "largest_splitting_in_those_filled_states_eV": 0.218, "is_clearly_below_other_sorts_of_order": false, "best_other_order_less_best_altermagnet_meV_per_magnetic_atom": null}, "structure": {"cell": {"a": 11.638, "b": 6.186, "c": 11.819, "beta": 100.68}, "sites": [["N", "4e", 0, 0.1052, 0.25], ["H", "8f", 0.0309, -0.0101, 0.8199], ["H", "8f", 0.0669, 0.2002, 0.2315], ["W", "4c", 0.25, 0.25, 0], ["Cl", "8f", 0.0795, 0.3985, 0.8963], ["Cl", "8f", 0.147, 0.0618, 0.5336], ["Cl", "8f", 0.2099, 0.4081, 0.17]], "relaxed_in": "r²SCAN+U+rVV10 (U = 3 eV on W)", "starting_structure": "a measured one from the Crystallography Open Database"}, "ground_state": {"method": "r²SCAN+U+rVV10", "program": "dft", "energy_above_hull_meV_per_atom": 0, "magnetic_order": "antiferromagnetic", "kind_of_order_is_decided_in_this_method": false}, "notes_on_the_results": {"notes": ["In the calculated order, spins are parallel out to 6.59 Å, and opposed in all of the W–W pairs at 6.67 Å and in all at 7.49 Å. The real crystal's pattern can be another.", "It is an altermagnet, of d-wave type. No translation or inversion takes one spin's atoms to the other's, but a twofold rotation does. So the two spins' bands are split, with a sign that changes across two surfaces through Γ. Of the orders that were searched, the best that isn't an altermagnet came out no higher than it. That compares the best order of each sort on the structure and k-points of the search's rougher runs, and so leaves out what each gains by relaxing. An order that alternates from cell to cell is no altermagnet. For each of the 5 distinct ways to double the cell, the one that is most like this order was also run, with no atom moved from this order's own relaxed structure. The lowest of those, which alternates across the (2 0 −1) planes, lies within 0.5 meV per W of it, which is too close to rank.", "The splittings leave out spin–orbit coupling, and are between each band and the same band of the other spin at its k-point. A mean splitting is over a mesh of 251 k-points that is skewed to keep off the planes where symmetry allows no splitting. The largest splitting found in the top 1 eV of the filled states is 0.22 eV, between −0.27 and −0.05 eV from the valence top, at the zone-boundary point k = (0.5, 0.5, −0.5). Bands are paired in order of energy, which understates a splitting where they cross. Here k is in the reciprocal axes of the conventional cell. Spin–orbit coupling can quench or turn the moments of W, so the real order is unsure.", "The remaining notes are on the crystal's structure and ground state.", "The magnetic order is undecided, since the lowest states are too close to rank with confidence.", "The gap depends on the order: in r²SCAN+U+rVV10 and on the same k-points, another state, with a net moment of 1.0 μB per formula unit, has a gap that is 0.14 eV narrower.", "The gap in r²SCAN+U+rVV10 may be too narrow, but a U on Mo or W can also open a gap in a crystal that is really a metal."]}, "run_times": {"this_property": ["r²SCAN+U+rVV10 single point with band energies (24 atoms, 98 k-points, bands at 125 k-points, spin-polarised): 45 s on 16 vCPUs (AMD EPYC).", "r²SCAN+U+rVV10 single point, 6 runs (spin-polarised): from 24 s (24 atoms, 72 k-points) to 46 s (48 atoms, 36 k-points) on 16 vCPUs (AMD EPYC), summing to 3.4 min.", "Together these used 67 vCPU-minutes."]}}